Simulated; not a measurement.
{"formula": "KCrSn2Cl8", "space_group": "P-1", "property": "Mössbauer parameters", "of": {"nucleus": "119Sn"}, "method": {"name": "r²SCAN+rVV10", "program": "dft", "known_error": "In our tests its isomer shifts missed 27 measured ones by 0.12 mm/s on average, and its splittings were typically a quarter off, and too large for tin(II)."}, "notes": ["The parameters are for atoms at rest. Velocities are for the γ ray of 23.87 keV. They are calculated without the U, on the structure and in the magnetic order that r²SCAN+U+rVV10 gave. The splitting has the sign of eQVzz, for the excited level's tabulated quadrupole moment Q of −132 mb (Stone, IAEA, INDC(NDS)-0833, 2021).", "The hyperfine field rests on the calculated magnetic order, leaves out its orbital and dipolar parts, and isn't given as a value. At Sb in Pd₂MnSb it was 15% too large (Phys. Rev. C 13, OSTI 7362589).", "The isomer shift is against CaSnO₃ or SnO₂, from the density at the nucleus by a straight line that is fitted to the measured shifts of 27 sites. How well it ranks similar crystals hasn't been tested.", "Spin–orbit coupling is left out, which can move the gradients at and beside Sn. In our tests it moved some heavy elements' by next to nothing, and Bi's in Bi₂Se₃ by over half.", "The gradients are those of the magnetic state, whose order, uneven filling of the orbitals or slight distortion can give a site a gradient or an asymmetry that the structure's symmetry forbids.", "The remaining notes are on the crystal's structure and ground state.", "In our tests on five chlorides and bromides, the gap in r²SCAN with a U was up to 1.5 eV too narrow.", "r²SCAN+U+rVV10 can choose the wrong magnetic order, or give one to a crystal that really has none."], "caution": "The crystal's structure or ground state is in some doubt; see the notes after the results.", "structure": {"cell": {"a": 6.385, "b": 6.483, "c": 8.133, "alpha": 88.26, "beta": 71.7, "gamma": 97.18}, "sites": [["K", "1a", 0, 0, 0], ["Cr", "1b", 0, 0, 0.5], ["Sn", "2i", 0.3577, 0.4587, 0.2742], ["Cl", "2i", 0.0994, 0.7046, 0.6128], ["Cl", "2i", 0.2176, 0.2094, 0.6326], ["Cl", "2i", 0.2536, 0.5638, 0.0011], ["Cl", "2i", 0.317, 0.0404, 0.2413]], "relaxed_in": "r²SCAN+U+rVV10 (U = 1 eV on Cr)", "starting_structure": "a calculated one from the Alexandria database"}, "values": {"sites": {"Sn": {"isomer_shift_mm_per_s": 4.01, "quadrupole_splitting_mm_per_s": 0.74, "Vzz_1e21_V_per_m2": -8.89, "asymmetry": 0.24, "Vzz_axis": "at 24° to its shortest bond (to Cl)", "contact_hyperfine_field_T": null}}}, "ground_state": {"method": "r²SCAN+U+rVV10", "program": "dft", "energy_above_hull_meV_per_atom": 34, "magnetic_order": "ferromagnetic", "kind_of_order_is_decided_in_this_method": false}, "notes_on_the_results": {"notes": ["At Sn the calculation gives a contact hyperfine field of −1.9 T, counted as positive along the crystal's net spin moment.", "By Löwdin's projections, Sn's valence shell holds 1.92 s and 1.34 p electrons, of which the p orbital along the axis of Vzz holds 0.51 electrons, and the two across it 0.42 each on average. These counts move charge from anions to cations, so they compare only between sites with like neighbours, and to about 0.03 electron. In our tests an imbalance of under 0.2 electron followed the gradient poorly. In a few test crystals an s electron was worth about +3.6 mm/s of shift, and a p electron −0.4.", "The remaining notes are on the crystal's structure and ground state.", "The crystal's relaxation moved far from the starting structure.", "The magnetic order is undecided, since the lowest states are too close to rank with confidence.", "The gap depends on the order: in r²SCAN+U+rVV10 and on the same k-points, another state, with opposed spins and no net moment, has a gap that is 0.07 eV wider."]}, "run_times": {"this_property": ["r²SCAN+rVV10 single point, 2 runs (12 atoms, spin-polarised): 5 s (36 k-points) and 20 s (144 k-points) on 16 vCPUs.", "r²SCAN+rVV10 single point with electric field gradients (12 atoms, 144 k-points, spin-polarised): 21 s on 16 vCPUs (AMD EPYC).", "r²SCAN+rVV10 single point (12 atoms, 144 k-points, spin-polarised): 53 s on 16 vCPUs (Intel Xeon).", "Together these used 26 vCPU-minutes."]}}